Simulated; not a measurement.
{"subject": "a clean grain boundary", "material": "Ti (hcp)", "boundary": "(11-22)[1-100] symmetric tilt boundary", "method": "Plane-wave PAW DFT in our DFT code, at 0 K, without vibrations or spin–orbit coupling. The cell is a periodic bicrystal of 44 atoms, with two equivalent boundaries about 14 Å apart. r²SCAN relaxed its atoms (to 0.01 eV/Å, from a shaken start in place of the program's test for saddles) and its third vector, with the other two held at r²SCAN's bulk lattice. The boundary's energy is the bicrystal's excess over the perfect crystal, on the same k-points in the plane. The work of separation is the energy to part one boundary into two faces in the same repeat, so it has no plastic work and no larger reconstruction. The faces are as the cut leaves them, and may keep part of the boundary. r²SCAN relaxed the faces on a coarser mesh, and their energy is on the bicrystal's. The values in PBEsol and RPBE are single points on r²SCAN's structures, scaled evenly to each method's own bulk volume. The bicrystal's mesh has 128 k-points, a Gaussian smearing of 0.15 eV is extrapolated to none, and the smooth cutoff's middle is 450 eV in r²SCAN, 450 eV in PBEsol and 450 eV in RPBE. The search for lower electronic states was on for these energies.", "search": "Potentials only proposed the structures. 41,380 trials, many with annealing, varied the grains' slide and the boundary's number of atoms, in repeats of up to 3 coincidence cells. Most ran on the learned potential NEP89, and the learned potential PET-MAD ranked the best. The first two searches, which were independent, did not end on the same energy. r²SCAN relaxed 4 candidates, and this is the lowest that ended soundly, or the simplest within 0.003 J/m² plus 0.7% of it. The cut is the weakest that the potential found among 25 flat and wavy ones, with the two weakest compared in r²SCAN.", "lab_check": "This sort missed its lab check, of clean boundaries in metals. The median of three of our higher-energy boundaries stood for a polycrystal. The energies were measured hot, and ours are at 0 K. Works of separation are unchecked.", "our_tests": "These are of samples from all our crystals. Of 62 boundaries searched again, about three times as long and from other seeds, 4 fell by 3 to 5% in energy and no other by over 1%. In 30, grains 1.7 times as thick changed the energy by 1.3% on average (at most 6.5%), and the excess volume by 0.03 Å (10% of its mean). Relaxing 13 again, with no symmetry and the program's own tolerances and test for saddles, left 12 within 0.5%, while one grain of the other transformed. On six, VASP's r²SCAN was within 3% of our DFT code's in the work of separation, and in the energy within 4%, or 0.003 J/m² for a twin of 0.02.", "doubts": ["In our r²SCAN single points the ω phase lies about 15 meV an atom below hcp, so an ω-like core would be favoured.", "Some of these results are doubtful; see the notes after them."], "geometry": {"relation": "The upper grain is the lower one turned by 180° about the boundary's normal.", "disorientation_deg": 65, "lower_grain's_directions": {"x": "[1-100]", "y": "[11-2-3]"}, "r²SCAN_lattice_constants_A": [2.936, 2.936, 4.638], "in_series": ["symmetric tilt about [1-100], at 115° (the tilt angle, which is 0° on (0001))", "twins by 180° about the boundary's normal"]}, "boundary_energy_J_m2": {"r²SCAN": 0.128, "PBEsol": 0.137, "RPBE": 0.202}, "work_of_separation_J_m2": {"r²SCAN": 4.15, "PBEsol": 4.45, "RPBE": 3.64}, "agreement": "The methods agree on the sign of the boundary's energy, and span 58% of r²SCAN's value. The methods agree on the sign of the work of separation, and span 20% of r²SCAN's value.", "r²SCAN_plain_faces": {"about": "r²SCAN relaxed the perfect crystal's slab, 14 Å thick or more and in its smallest repeat, at the flat cut on this plane that the potential found weakest. Where the grains' planes differ, it's the mean of their two slabs. The work to those faces is the work of that cleaving less the boundary's energy.", "work_of_cleaving_the_perfect_crystal_J_m2": 4.27, "work_of_separation_to_those_faces_J_m2": 4.14}, "r²SCAN_form": {"about": "A bond joins atoms within 3.52 Å. An atom is disturbed if its nearest shells, of twelve or more atoms, lie, as a root mean square, over a tenth of the shortest bond from their places in either grain. A hole's radius is the distance from its middle to the nearest nucleus. Counts are for one boundary.", "excess_volume_A3_per_A2": 0.06, "repeat_in_coincidence_cells": 1, "repeat's_area_A2": 27.9, "the_boundary's_plane_is": "a glide plane", "disturbed_atoms_per_nm2": 64.5, "net_bonds_missing_per_nm2": 21.5, "bonds_cut_in_separation_per_nm2": 57.3, "shortest_distances_A": {"bicrystal": {"Ti–Ti": 2.74}, "bulk": {"Ti–Ti": 2.87}}, "roomiest_hole's_radius_A": {"bicrystal": 2.05, "bulk": 2.05}}, "r²SCAN_sites": {"about": "The 5 most disturbed of the boundary's unlike sites, and then the bulk's.", "columns": ["element", "height_over_the_boundary_A", "in_each_repeat", "bonds", "shortest_bond_A", "mean_bond_A", "voronoi_volume_A3"], "rows": [["Ti", 1.32, 4, 11, 2.75, 2.92, 17.6], ["Ti", 0.0, 2, 10, 2.74, 2.8, 16.8], ["Ti", 2.4, 4, 12, 2.75, 2.96, 17.5], ["Ti", 3.72, 4, 12, 2.75, 2.92, 17.1], ["Ti", 5.02, 4, 11, 2.78, 2.92, 17.9], ["Ti", "bulk", null, 12, 2.87, 2.9, 17.3]]}, "r²SCAN_other_forms": [{"repeat_in_coincidence_cells": 1, "boundary_energy_J_m2": 0.143, "excess_volume_A3_per_A2": 0.06}], "r²SCAN_structure": {"about": "The relaxed bicrystal, in Cartesian Å. One boundary lies at z = 13.70, and the other at about 0.", "cell": [[5.085, 0.0, 0.0], [0.0, 5.489, 0.0], [0.0, 0.0, 27.406]], "atoms": ["Ti 3.81 0.65 0.00", "Ti 3.81 3.39 0.00", "Ti 1.73 4.73 1.32", "Ti 0.81 1.99 1.32", "Ti 4.29 4.81 2.40", "Ti 3.34 2.07 2.40", "Ti 1.17 3.37 3.72", "Ti 1.37 0.62 3.72", "Ti 3.41 4.51 5.02", "Ti 4.22 1.76 5.02", "Ti 1.71 2.29 6.21", "Ti 0.83 5.03 6.21", "Ti 4.26 3.20 7.50", "Ti 3.37 0.46 7.50", "Ti 1.68 3.72 8.68", "Ti 0.87 0.98 8.68", "Ti 3.72 2.12 9.98", "Ti 3.91 4.87 9.98", "Ti 0.80 3.42 11.31", "Ti 1.74 0.68 11.31", "Ti 3.35 3.50 12.39", "Ti 4.27 0.76 12.39", "Ti 1.27 4.84 13.70", "Ti 1.27 2.10 13.70", "Ti 3.35 0.76 15.02", "Ti 4.27 3.50 15.02", "Ti 0.80 0.68 16.10", "Ti 1.74 3.42 16.10", "Ti 3.91 2.12 17.42", "Ti 3.72 4.87 17.42", "Ti 1.68 0.98 18.72", "Ti 0.87 3.72 18.72", "Ti 3.37 3.20 19.91", "Ti 4.26 0.46 19.91", "Ti 0.83 2.29 21.20", "Ti 1.71 5.03 21.20", "Ti 3.41 1.76 22.39", "Ti 4.22 4.51 22.39", "Ti 1.37 3.37 23.69", "Ti 1.17 0.62 23.69", "Ti 4.29 2.07 25.01", "Ti 3.34 4.81 25.01", "Ti 1.73 1.99 26.09", "Ti 0.81 4.73 26.09"]}, "notes_on_the_results": {"doubts": ["With all its atoms free, the cleaved cell's thin grains or its second boundary changed, and r²SCAN's work of separation was 3.97 J/m². So the half of it around that boundary was held, which can leave the work a few per cent high.", "The grains are distorted even in their middles (an atom's neighbours lie up to 0.21 Å from their places), so the two boundaries interact. ", "Its other forms may differ from it only in their grains' thickness.", "82% of the cell's atoms fit neither grain, so this is a wide layer, perhaps of another phase, whose energy needn't be a sharp boundary's and may depend on the cell.", "So small an energy is sensitive to the k-points. ", "In r²SCAN, PBEsol and RPBE the cleaved cell is spin-polarised."]}, "run_times": ["search for the boundary's low forms, on the learned potential NEP89 (in LAMMPS) and the learned potential PET-MAD, 8 runs: 1,139 to 1,443 s each on 16 vCPUs (AMD EPYC, Intel Xeon).", "r²SCAN relaxation of the bulk, in our DFT code (2 atoms): 21 s on 16 vCPUs (AMD EPYC).", "r²SCAN relaxation of one form of the boundary, with single points of it and of the perfect crystal, in our DFT code, 4 runs (44 atoms): 104 to 125 s each on 16 vCPUs (AMD EPYC).", "search for the boundary's lowest vacancy and self-interstitial, on the search's potentials (176 atoms): 79 s on 16 vCPUs (AMD EPYC).", "r²SCAN relaxation of the boundary's supercell, in our DFT code, 2 runs (176 atoms): 56 to 223 s each on 16 vCPUs (AMD EPYC).", "search for the weakest cut, on the learned potential PET-MAD, 2 runs (44 atoms): 72 to 108 s each on 16 vCPUs (AMD EPYC, Intel Xeon).", "r²SCAN relaxation and single point of the cleaved cell, in our DFT code, 5 runs (24 to 44 atoms): 1,329 to 8,840 s each on 16 vCPUs (AMD EPYC, Intel Xeon, Intel Xeon 6975P-C).", "r²SCAN single points of the bicrystal and the perfect crystal, in our DFT code, 2 runs (44 atoms): 401 to 1,180 s each on 16 vCPUs (AMD EPYC, Intel Xeon).", "PBEsol relaxation of the bulk, in our DFT code (2 atoms): 16 s on 16 vCPUs (AMD EPYC).", "PBEsol single points of the bicrystal and the perfect crystal, in our DFT code (44 atoms): 145 s on 16 vCPUs (AMD EPYC).", "PBEsol single point of the cleaved cell, in our DFT code (44 atoms): 660 s on 16 vCPUs (Intel Xeon 6975P-C).", "RPBE relaxation of the bulk, in our DFT code (2 atoms): 20 s on 16 vCPUs (AMD EPYC).", "RPBE single points of the bicrystal and the perfect crystal, in our DFT code (44 atoms): 370 s on 16 vCPUs (Intel Xeon).", "RPBE single point of the cleaved cell, in our DFT code (44 atoms): 1,334 s on 16 vCPUs (Intel Xeon 6975P-C).", "search for the perfect crystal's weakest flat cut, on the learned potential PET-MAD (24 atoms): 19 s on 8 vCPUs (AMD EPYC)."]}